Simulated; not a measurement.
{"formula": "MgGeBr4", "space_group": "R-3m", "property": "spin–orbit splittings at the band edges", "method": {"name": "r²SCAN with spin–orbit coupling", "program": "dft", "known_error": "In our tests on 11 semiconductors with no atom heavier than tellurium, r²SCAN's split-off energies were typically 5% under the measured ones (in Carrier and Wei, arXiv:cond-mat/0403409), while its gaps are usually too narrow, and its spin splittings have had only one test against measurement (Sakano et al., arXiv:1205.3005)."}, "notes": ["The bands, and so the gap, were made self-consistent with spin–orbit coupling, with no atom moved.", "The crystal has an inversion, which with time reversal keeps every level twofold, so no band's spins are split.", "Coordinates of k are in the reciprocal axes of the conventional cell.", "The remaining notes are on the crystal's structure and ground state.", "The gap of a halide in r²SCAN+rVV10 is typically 25 to 35% too narrow, by our tests."], "values": {"r²SCAN_gap_without_the_coupling_eV": 2.73, "r²SCAN_gap_with_the_coupling_eV": 2.7, "valence_top_at": "near k = (0.09, 0.09, 1.5)", "conduction_bottom_at": "zone-boundary point k = (0, 0, 1.5)", "valence_spin_splitting_meV": 0, "valence_spin_splitting_coefficient_α_eV_Å": 0, "conduction_spin_splitting_meV": 0, "conduction_spin_splitting_coefficient_α_eV_Å": 0}, "structure": {"cell": {"a": 3.899, "c": 37.992}, "sites": [["Mg", "3a", 0, 0, 0], ["Ge", "3b", 0, 0, 0.5], ["Br", "6c", 0, 0, 0.2103], ["Br", "6c", 0, 0, 0.3721]], "relaxed_in": "r²SCAN+rVV10", "starting_structure": "a calculated one, made by putting other elements into a structure from the Materials Project or the Crystallography Open Database and relaxing it with the learned potential PET-OMat"}, "ground_state": {"method": "r²SCAN+rVV10", "program": "dft", "energy_above_hull_meV_per_atom": 13, "magnetic_order": "none"}, "notes_on_the_results": {"notes": ["Without the coupling, neither edge is a threefold level that lies clear of the other bands, so no split-off energy is given."]}, "run_times": {"this_property": ["r²SCAN single point, 2 runs (6 atoms): 6 s (64 k-points) and 7 s (256 k-points) on 4 vCPUs (Intel Xeon).", "r²SCAN single point with band energies, 3 runs (6 atoms, 64 k-points): from 6 s (bands at 60 k-points) to 8 s (bands at 22 k-points) on 4 vCPUs (Intel Xeon), summing to 21 s.", "r²SCAN+SOC single point with band energies (6 atoms, 64 k-points, with a search for the band edges over many further k-points): 5 s on 16 vCPUs (Intel Xeon).", "Together these used 3.6 vCPU-minutes."]}}